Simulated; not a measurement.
{"formula": "MgPdAu6", "space_group": "P-6m2", "property": "Mössbauer parameters", "of": {"nucleus": "197Au"}, "method": {"name": "r²SCAN", "program": "dft", "known_error": "Those of linear gold(I) were 11 to 38% too small, and those of square-planar gold(III) up to 1.9 mm/s off, most of all where the measured one is near zero."}, "notes": ["Spin–orbit coupling is left out, which can move the gradients at and beside Au. In our tests it moved some heavy elements' by next to nothing, and Bi's in Bi₂Se₃ by over half.", "Where the asymmetry is near 1, the signs and Vzz's axis say little."], "caution": "The crystal's structure or ground state is in some doubt; see the notes after the results.", "values": {"sites": {"Au1": {"isomer_shift_mm_per_s": null, "quadrupole_splitting_mm_per_s": 1.35, "Vzz_1e21_V_per_m2": 12.7, "asymmetry": 0.01, "Vzz_axis": "at right angles to c (towards a neighbouring Mg)"}, "Au2": {"isomer_shift_mm_per_s": null, "quadrupole_splitting_mm_per_s": -0.86, "Vzz_1e21_V_per_m2": -7.17, "asymmetry": 0.89, "Vzz_axis": "at right angles to c (towards a neighbouring Pd)"}}}, "structure": {"cell": {"a": 5.772, "c": 4.733}, "sites": [["Mg", "1a", 0, 0, 0], ["Pd", "1d", "1/3", "2/3", 0.5], ["Au", "3j", 0.4984, 0.5016, 0], ["Au", "3k", 0.8346, 0.1654, 0.5]], "relaxed_in": "r²SCAN", "starting_structure": "a calculated one from the Alexandria database"}, "ground_state": {"method": "r²SCAN", "program": "dft", "energy_above_hull_meV_per_atom": 31, "magnetic_order": "none"}, "notes_on_the_results": {"notes": ["The parameters are for atoms at rest. Velocities are for the γ ray of 77.3 keV. The splitting has the sign of eQVzz, for the ground level's tabulated quadrupole moment Q of +547 mb (Stone, IAEA, INDC(NDS)-0833, 2021). A site's number counts its element's sites in the structure's order.", "At Au1 the isomer shift comes out as +0.57 mm/s.", "At Au2 the isomer shift comes out as +0.40 mm/s.", "By Löwdin's projections in the DFT code, Au1's d orbitals hold 9.78 electrons, and dxy + dx²−y² − (dxz + dyz)/2 − dz² is 0.00, with z along the axis of Vzz; Au2's d orbitals hold 9.78 electrons, and dxy + dx²−y² − (dxz + dyz)/2 − dz² is 0.00, with z along the axis of Vzz. These counts move charge from anions to cations, so they compare only between sites with like neighbours, and to about 0.03 electron. A positive imbalance makes Vzz more positive, but uneven p orbitals, which aren't counted, often outweigh it.", "The isomer shift is against a source in Pt, from the density at the nucleus by a straight line that is fitted to the measured shifts of 12 sites. It misses those by nearly a fifth of their range, so the shift isn't given as a value.", "The remaining notes are on the crystal's structure and ground state.", "Another structure of this formula, one built by analogy with a form of MgPtAu₆, in space group I4/mmm, lies 25 meV per atom below the crystal."]}, "run_times": {"this_property": ["r²SCAN single point with electric field gradients (8 atoms, 3,332 k-points): 1.7 min on 4 vCPUs (Intel Xeon).", "r²SCAN single point with electric field gradients on a coarser k-mesh as a check (8 atoms, 1,694 k-points): 48 s on 4 vCPUs (Intel Xeon).", "r²SCAN single point (8 atoms, 891 k-points): 27 s on 4 vCPUs (Intel Xeon).", "Together these used 12 vCPU-minutes."]}}